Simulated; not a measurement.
{"formula": "Ag3AsS4", "space_group": "Pmn2_1", "property": "refractive index and optical absorption", "method": {"name": "r²SCAN by independent particles, moved to HSE06's gap, without excitons, local fields, phonons or spin–orbit coupling", "program": "dft", "known_error": "In our tests on 54 crystals with direct gaps over 1.2 eV, it missed the refractive index measured below the gap by 3% on average, while Abbe numbers were about a quarter too high, and absorption near the edge was often only half the measured."}, "notes": ["Local fields, which are strong in a molecule or a molecular ion, would lower the index most along its bonds, and can halve the birefringence.", "The onsets share the error of HSE06's gap. In our tests on 80 compounds of Cu or Ag, HSE06 missed the measured gap by 0.35 eV on average, and was usually too narrow.", "The remaining notes are on the crystal's structure and ground state.", "r²SCAN puts Cu's and Ag's filled d levels too high, so such a compound's gap is typically 0.6 to 1.1 eV too narrow, and can close."], "caution": "Some of these results are doubtful; see the notes after them.", "structure": {"cell": {"a": 7.818, "b": 6.987, "c": 6.613}, "sites": [["Ag", "2a", 0, 0.1499, 0], ["Ag", "4b", 0.2326, 0.3091, 0.4593], ["As", "2a", 0, 0.8141, 0.4786], ["S", "2a", 0, 0.1026, 0.6098], ["S", "2a", 0, 0.8133, 0.1478], ["S", "4b", 0.2293, 0.6589, 0.5833]], "relaxed_in": "r²SCAN", "starting_structure": "a measured one from the Crystallography Open Database"}, "values": {"refractive_index_at_long_wavelengths": 2.63, "electronic_permittivity": 6.93, "refractive_index_at_589_nm": 2.96, "refractive_index_at_589_nm_by_polarisation": {"along a": 2.89, "along b": 3.0, "along c": 2.99}, "birefringence_at_long_wavelengths": 0.047, "birefringence_at_589_nm": 0.112, "abbe_number": null, "onset_of_direct_absorption_at_1_per_μm_eV": 1.67, "onset_above_band_gap_eV": 0.1, "onset_of_direct_absorption_at_10_per_μm_eV": 2.45, "direct_absorption_at_589_nm_per_μm": 5.7, "efficiency_of_an_ideal_solar_cell_0.5_μm_thick_by_direct_absorption_percent": 28.0}, "ground_state": {"method": "r²SCAN", "program": "dft", "energy_above_hull_meV_per_atom": 0, "magnetic_order": "none"}, "notes_on_the_results": {"notes": ["Every transition is moved up by 0.72 eV, which makes the least direct gap 1.57 eV, as in HSE06. That is also its band gap.", "The transition across r²SCAN's least direct gap, at Γ, is allowed: its Kane energy 2|p|²/m is 1.3 eV, as a mean over polarisations (3.9 along a, 0.00 along b and 0.00 along c). That is summed over the 2 transitions within about 0.03 eV of the lowest.", "Some polarisation reaches 1 per μm at 1.58 eV, and at 1.76 eV all of them do, a spread of 0.18 eV. By axis, it is first reached at 1.58 eV along a, 1.76 eV along b and 1.75 eV along c.", "Up to 9 eV, the mean ε₂, smoothed, has peaks of 8.5 at 4.9 eV and 9.4 at 8.1 eV.", "Light of 589 nm lies above the direct gap, so the index there is the real part of a complex one, which we haven't tested and which can change fast with the wavelength. The mean index rises by 0.0039 from 656 to 486 nm, for an Abbe number of 499.7, which doesn't count, since the crystal absorbs at or near those wavelengths.", "Sunlight (AM1.5G) offers 26.7 mA/cm² above the band gap of 1.57 eV, of which a film 500 nm thick on a mirror, with no reflection at its front, absorbs 24.0. With only the radiative loss of a perfect absorber with that gap, a film's efficiency would be 28.0%."]}, "run_times": {"this_property": ["HSE06 single point with band energies (16 atoms, 54 k-points, bands at 2 k-points): 4.3 min on 16 vCPUs (AMD EPYC).", "r²SCAN single point with independent-particle optics, 2 runs (16 atoms, 96 k-points): 32 s (1 k-point for the optics, 24 empty bands) and 10 min (68 empty bands) on 4 vCPUs (AMD EPYC).", "Together these used 1.9 vCPU-hours."]}}